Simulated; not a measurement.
{"material": "amorphous Si₀.₉B₀.₁O₁.₉₅ on SiGe", "family": "amorphous insulators on silicon, germanium and other cubic channels", "design": {"channel": "SiGe", "host": "Si", "guest": "B", "share": 0.1, "nitrogen": 0}, "what": "one periodic stack of amorphous Si₀.₉B₀.₁O₁.₉₅ and SiGe(001), with two interfaces", "formula": "B4Ge44O102Si84", "method": "A stack is periodic, with two abrupt interfaces on SiGe(001), and has no native oxide, interlayer, hydrogen or fixed charge. The insulator has just enough extra anions to take the electrons of the faces' cut bonds. The channel is an unstrained, ordered cell of eight atoms, and not a random alloy. The insulator was melted and quenched between the faces by the learned potential PET-MAD, with every mass set to 25 u, under restraints that keep the channel whole, its back bonds free of anions, the anions apart and the film unpolarised. Then r²SCAN relaxed it for up to about eight steps at one k-point, with the channel's inner planes held, and lined up the two sides by the potentials at their atoms. The insulator's edges are medians over 6 cells of the glass alone, which PET-MAD quenched and r²SCAN relaxed. They are from PBE0 with 1/ε∞ of exact exchange, in one snapshot of PET-MAD's zero-point and 300 K vibrations. The channel's edges are HSE06's at r²SCAN's lattice, with the valence edge raised as spin–orbit coupling raises r²SCAN's. The code is our DFT code, but for the channel's lattice and spin–orbit shift and the glass's ε∞, which are VASP's.", "check_against_measurements": {"summary": "This method failed its check, against internal photoemission from one group on 12 channels and photoemission from seven groups on silicon. Between channels, a change in the insulator's conduction edge over the channel's valence edge was 0.68 eV off (root mean square), where 0.5 was allowed and predicting no change gives 0.70. A change of insulator was 0.69 eV off for electrons, against 0.64, and 0.87 for holes, against 0.92. Without silica, both were about twice as far off as predicting no change. Against internal photoemission, the conduction edges of insulators other than silica lay 0.5 eV too low on silicon, on average, and 0.5 eV too high on germanium. Barriers for holes were 0.7 eV too high on average, and Al₂O₃'s and HfO₂'s on silicon 0.9 to 2.3 eV too high. Nine of the alloy channels weren't compared, SiGe among them. The channel's gap, which the barrier for electrons subtracts, is unchecked, as are the density, the permittivity and the bonds.", "properties": {}}, "caveats": ["The potential feels no long-range field, and it sets where the ions near the interface end up, and so the interface's dipole. Melting eight pairs again in r²SCAN moved their mean barriers by up to 0.7 eV, and the standard errors leave that out.", "A stack has a gap if r²SCAN gives it over 0.3 eV at its one k-point. The others are averaged in, and the mean is unsound if they are the majority.", "By our own rule, a cell is partly crystallised if its cations' strongest Bragg peak is over half a perfect crystal's. Glassy ones have 0.15 to 0.4 of it, and some lie between.", "The hybrid's gaps of these glasses can miss those of real films by about 2 eV either way. Silica's is 9.9 eV against a measured 8.9 (Afanas'ev and Stesmans, 2000)."], "this_stack": {"electron_barrier_ev": 4.278, "hole_barrier_ev": 4.862, "r2scan_gap_at_one_k_point_ev": 0.13}, "mean_of_all_stacks": {"electron_barrier_ev": 3.906, "hole_barrier_ev": 5.233, "percent_with_a_gap": 70.0}, "partly_crystallised": false, "strongest_bragg_peak_of_the_cations": 0.192, "mean_atom_of_the_channel_faces": {"bonds_to_insulator_anions": 1.938, "bonds_to_insulator_cations": 0.0, "bonds_along_the_face": 0.0, "share_with_under_four_bonds": 0.062}, "largest_force_left_ev_angstrom": 0.194, "quench_ps": 13.8, "structure_from_learned_potential": {"lattice_angstrom": [[11.106, 0.0, 0.0], [0.0, 11.106, 0.0], [0.0, 0.0, 32.298]], "sites_fractional": [["Si", 0.0397, 0.0409, 0.4243], ["Ge", 0.2465, 0.2584, 0.4163], ["Si", 0.0302, 0.495, 0.4225], ["Ge", 0.2183, 0.731, 0.4343], ["Si", 0.5415, 0.0176, 0.4238], ["Ge", 0.7433, 0.2483, 0.4324], ["Si", 0.5448, 0.5265, 0.4331], ["Ge", 0.7509, 0.7411, 0.4211], ["Si", 0.1304, 0.3838, 0.3736], ["Ge", 0.3923, 0.124, 0.3855], ["Si", 0.1216, 0.8764, 0.3876], ["Ge", 0.3861, 0.6289, 0.3941], ["Si", 0.6245, 0.3795, 0.3866], ["Ge", 0.882, 0.1362, 0.3866], ["Si", 0.6311, 0.8765, 0.3806], ["Ge", 0.8875, 0.6132, 0.3847], ["Si", 0.0025, 0.2513, 0.3407], ["Ge", 0.2517, 0.0001, 0.3449], ["Si", 0.004, 0.7505, 0.3441], ["Ge", 0.2635, 0.5161, 0.3422], ["Si", 0.5068, 0.2543, 0.3432], ["Ge", 0.7569, 0.0073, 0.3427], ["Si", 0.5008, 0.7495, 0.3444], ["Ge", 0.7487, 0.4998, 0.3432], ["Si", 0.1223, 0.125, 0.3009], ["Ge", 0.3778, 0.375, 0.3009], ["Si", 0.1223, 0.625, 0.3009], ["Ge", 0.3778, 0.875, 0.3009], ["Si", 0.6223, 0.125, 0.3009], ["Ge", 0.8778, 0.375, 0.3009], ["Si", 0.6223, 0.625, 0.3009], ["Ge", 0.8778, 0.875, 0.3009], ["Si", 0.0027, 0.0, 0.2579], ["Ge", 0.2472, 0.25, 0.2579], ["Si", 0.0027, 0.5, 0.2579], ["Ge", 0.2472, 0.75, 0.2579], ["Si", 0.5027, 0.0, 0.2579], ["Ge", 0.7472, 0.25, 0.2579], ["Si", 0.5027, 0.5, 0.2579], ["Ge", 0.7472, 0.75, 0.2579], ["Si", 0.1223, 0.375, 0.2149], ["Ge", 0.3778, 0.125, 0.2149], ["Si", 0.1223, 0.875, 0.2149], ["Ge", 0.3778, 0.625, 0.2149], ["Si", 0.6223, 0.375, 0.2149], ["Ge", 0.8778, 0.125, 0.2149], ["Si", 0.6223, 0.875, 0.2149], ["Ge", 0.8778, 0.625, 0.2149], ["Si", 0.0027, 0.25, 0.1719], ["Ge", 0.2472, 0.0, 0.1719], ["Si", 0.0027, 0.75, 0.1719], ["Ge", 0.2472, 0.5, 0.1719], ["Si", 0.5027, 0.25, 0.1719], ["Ge", 0.7472, 0.0, 0.1719], ["Si", 0.5027, 0.75, 0.1719], ["Ge", 0.7472, 0.5, 0.1719], ["Si", 0.1223, 0.125, 0.1289], ["Ge", 0.3778, 0.375, 0.1289], ["Si", 0.1223, 0.625, 0.1289], ["Ge", 0.3778, 0.875, 0.1289], ["Si", 0.6223, 0.125, 0.1289], ["Ge", 0.8778, 0.375, 0.1289], ["Si", 0.6223, 0.625, 0.1289], ["Ge", 0.8778, 0.875, 0.1289], ["Si", 0.0043, 0.9948, 0.0845], ["Ge", 0.2506, 0.251, 0.0843], ["Si", 0.0006, 0.5021, 0.085], ["Ge", 0.2479, 0.7512, 0.0827], ["Si", 0.5003, 0.0009, 0.0841], ["Ge", 0.7528, 0.2461, 0.0861], ["Si", 0.4981, 0.5009, 0.0855], ["Ge", 0.7508, 0.7499, 0.0832], ["Si", 0.1196, 0.3761, 0.0427], ["Ge", 0.3819, 0.1297, 0.039], ["Si", 0.1179, 0.8717, 0.0372], ["Ge", 0.3797, 0.626, 0.0386], ["Si", 0.6219, 0.3708, 0.0464], ["Ge", 0.8812, 0.1199, 0.0419], ["Si", 0.6222, 0.878, 0.0407], ["Ge", 0.8886, 0.6292, 0.0381], ["Si", 0.0238, 0.2288, 0.0012], ["Ge", 0.2289, 0.0243, 0.9963], ["Si", 0.0184, 0.7358, 0.9875], ["Ge", 0.2195, 0.5204, 0.9964], ["Si", 0.5321, 0.2365, 0.9986], ["Ge", 0.7345, 0.0173, 0.9955], ["Si", 0.5342, 0.7278, 0.998], ["Ge", 0.7322, 0.509, 0.003], ["O", 0.3516, 0.8028, 0.8104], ["O", 0.2634, 0.4169, 0.8041], ["O", 0.0811, 0.0797, 0.5471], ["Si", 0.7328, 0.7456, 0.7868], ["Si", 0.2196, 0.068, 0.5635], ["O", 0.4199, 0.37, 0.8878], ["O", 0.2527, 0.5602, 0.6764], ["O", 0.6416, 0.6335, 0.4403], ["O", 0.4393, 0.8117, 0.5255], ["Si", 0.2536, 0.1047, 0.7428], ["O", 0.1121, 0.6075, 0.4383], ["O", 0.9897, 0.3811, 0.4523], ["O", 0.0062, 0.6021, 0.6536], ["O", 0.4001, 0.9405, 0.8738], ["O", 0.2636, 0.7494, 0.7359], ["O", 0.8762, 0.9521, 0.5287], ["O", 0.4068, 0.2298, 0.8256], ["Si", 0.3076, 0.0204, 0.9015], ["Si", 0.1198, 0.4333, 0.7981], ["O", 0.2498, 0.9275, 0.555], ["Si", 0.0409, 0.0451, 0.8747], ["Si", 0.909, 0.5812, 0.5468], ["O", 0.1813, 0.5007, 0.5975], ["O", 0.8233, 0.2317, 0.8418], ["O", 0.993, 0.0011, 0.8285], ["O", 0.865, 0.5238, 0.5896], ["Si", 0.8088, 0.8305, 0.5101], ["O", 0.3158, 0.7237, 0.8928], ["O", 0.9101, 0.4582, 0.5182], ["Si", 0.4068, 0.4213, 0.9342], ["Si", 0.0119, 0.6908, 0.7722], ["Si", 0.7325, 0.1584, 0.8739], ["O", 0.3324, 0.9825, 0.7507], ["O", 0.9706, 0.9852, 0.9119], ["O", 0.1972, 0.5281, 0.5126], ["Si", 0.3717, 0.3254, 0.7905], ["Si", 0.7999, 0.2278, 0.7267], ["O", 0.1441, 0.141, 0.4283], ["O", 0.0262, 0.3858, 0.8318], ["O", 0.9503, 0.8014, 0.9511], ["O", 0.4018, 0.7435, 0.6725], ["O", 0.2344, 0.1174, 0.6102], ["O", 0.5334, 0.0323, 0.5379], ["Si", 0.7931, 0.9683, 0.7325], ["Si", 0.9452, 0.2986, 0.86], ["Si", 0.5456, 0.5311, 0.756], ["O", 0.6213, 0.1322, 0.9811], ["Si", 0.5358, 0.9103, 0.5118], ["O", 0.3546, 0.383, 0.5348], ["O", 0.3745, 0.1493, 0.9023], ["O", 0.271, 0.4421, 0.9511], ["O", 0.5177, 0.7317, 0.8719], ["B", 0.7604, 0.8933, 0.8618], ["O", 0.8151, 0.7112, 0.6312], ["O", 0.997, 0.4677, 0.7076], ["Si", 0.9779, 0.3378, 0.5016], ["Si", 0.6523, 0.9814, 0.6527], ["O", 0.6379, 0.6307, 0.9865], ["O", 0.6253, 0.1077, 0.6295], ["O", 0.7072, 0.2758, 0.6913], ["Si", 0.5427, 0.5064, 0.605], ["O", 0.3199, 0.1381, 0.5342], ["O", 0.9176, 0.2022, 0.507], ["O", 0.4253, 0.5816, 0.733], ["O", 0.7989, 0.4888, 0.6647], ["O", 0.3235, 0.2305, 0.7544], ["O", 0.4017, 0.5085, 0.6153], ["O", 0.4681, 0.5529, 0.93], ["O", 0.0867, 0.5743, 0.7892], ["Si", 0.0342, 0.9632, 0.7825], ["Si", 0.8735, 0.5791, 0.6358], ["O", 0.777, 0.2059, 0.9197], ["O", 0.7179, 0.826, 0.8278], ["O", 0.7849, 0.9514, 0.9505], ["O", 0.5993, 0.4119, 0.6376], ["O", 0.6254, 0.4814, 0.7179], ["Si", 0.9695, 0.0619, 0.5159], ["O", 0.0097, 0.007, 0.4714], ["O", 0.5662, 0.46, 0.5573], ["O", 0.9468, 0.3009, 0.9673], ["Si", 0.1733, 0.5894, 0.5582], ["O", 0.8336, 0.8188, 0.46], ["O", 0.8332, 0.6957, 0.5287], ["O", 0.431, 0.1677, 0.6556], ["O", 0.2592, 0.3314, 0.6471], ["O", 0.1176, 0.6323, 0.9746], ["O", 0.747, 0.4282, 0.9554], ["O", 0.1142, 0.3159, 0.5188], ["Si", 0.4942, 0.3951, 0.5206], ["O", 0.7344, 0.0169, 0.8622], ["O", 0.7713, 0.9748, 0.6817], ["O", 0.4787, 0.7742, 0.9541], ["Si", 0.4474, 0.6879, 0.9147], ["Si", 0.9742, 0.3464, 0.7329], ["B", 0.5168, 0.1647, 0.6259], ["Si", 0.3307, 0.6545, 0.7048], ["O", 0.1233, 0.1401, 0.9801], ["O", 0.1298, 0.0651, 0.766], ["O", 0.2843, 0.9728, 0.948], ["O", 0.4894, 0.4118, 0.7797], ["O", 0.666, 0.8518, 0.5135], ["O", 0.0203, 0.6794, 0.7214], ["O", 0.841, 0.342, 0.7565], ["O", 0.0731, 0.8202, 0.7843], ["Si", 0.3516, 0.8419, 0.7625], ["Si", 0.2948, 0.8088, 0.531], ["O", 0.9006, 0.3905, 0.8957], ["O", 0.8687, 0.687, 0.7838], ["O", 0.5323, 0.9477, 0.6789], ["O", 0.2751, 0.3519, 0.4598], ["O", 0.2674, 0.6978, 0.5612], ["Si", 0.5139, 0.8122, 0.6957], ["Si", 0.393, 0.8036, 0.8582], ["O", 0.6012, 0.6402, 0.6056], ["O", 0.4957, 0.9454, 0.4642], ["O", 0.7485, 0.1044, 0.746], ["O", 0.938, 0.2264, 0.7053], ["O", 0.7257, 0.8486, 0.7492], ["O", 0.0314, 0.1911, 0.8757], ["Si", 0.4643, 0.1585, 0.5428], ["B", 0.0123, 0.5835, 0.6961], ["Si", 0.2739, 0.4732, 0.636], ["O", 0.6293, 0.7332, 0.6806], ["O", 0.0941, 0.3394, 0.7598], ["Si", 0.6818, 0.4146, 0.6792], ["O", 0.1845, 0.0186, 0.8749], ["O", 0.5098, 0.469, 0.4774], ["O", 0.4864, 0.8166, 0.7444], ["O", 0.6312, 0.6353, 0.7784], ["Si", 0.4539, 0.2351, 0.8727], ["O", 0.5264, 0.2543, 0.5105], ["Si", 0.2854, 0.187, 0.6523], ["Si", 0.8378, 0.331, 0.9358], ["O", 0.0395, 0.6418, 0.5525], ["O", 0.6399, 0.1195, 0.4315], ["Si", 0.6741, 0.7392, 0.6329], ["O", 0.4804, 0.3268, 0.9631], ["B", 0.8833, 0.896, 0.9263], ["O", 0.4873, 0.2132, 0.5879], ["O", 0.6605, 0.8771, 0.6164], ["O", 0.235, 0.7923, 0.4848], ["Si", 0.2355, 0.3892, 0.5064], ["O", 0.8274, 0.8381, 0.8904], ["O", 0.9317, 0.963, 0.7463], ["O", 0.2278, 0.1249, 0.6928], ["O", 0.5948, 0.2052, 0.8701]]}, "structure_after_r2scan": {"lattice_angstrom": [[11.106, 0.0, 0.0], [0.0, 11.106, 0.0], [0.0, 0.0, 32.298]], "sites_fractional": [["Si", 0.0311, 0.0421, 0.4281], ["Ge", 0.2359, 0.2548, 0.4206], ["Si", 0.0234, 0.4947, 0.4254], ["Ge", 0.209, 0.7296, 0.4382], ["Si", 0.5354, 0.0132, 0.4288], ["Ge", 0.7309, 0.2443, 0.4417], ["Si", 0.5385, 0.5232, 0.436], ["Ge", 0.7383, 0.7384, 0.4241], ["Si", 0.1237, 0.3802, 0.3766], ["Ge", 0.3872, 0.1244, 0.3894], ["Si", 0.117, 0.8774, 0.3896], ["Ge", 0.3794, 0.6267, 0.3954], ["Si", 0.6216, 0.3771, 0.3883], ["Ge", 0.8702, 0.1415, 0.3894], ["Si", 0.624, 0.8762, 0.3829], ["Ge", 0.8803, 0.6147, 0.3873], ["Si", 0.9981, 0.2468, 0.3422], ["Ge", 0.2502, 0.999, 0.3465], ["Si", 0.0015, 0.7489, 0.3454], ["Ge", 0.2586, 0.5102, 0.3437], ["Si", 0.504, 0.2522, 0.3452], ["Ge", 0.7548, 0.0047, 0.3444], ["Si", 0.4978, 0.7474, 0.3454], ["Ge", 0.7458, 0.4968, 0.3444], ["Si", 0.1223, 0.125, 0.3009], ["Ge", 0.3778, 0.375, 0.3009], ["Si", 0.1223, 0.625, 0.3009], ["Ge", 0.3778, 0.875, 0.3009], ["Si", 0.6223, 0.125, 0.3009], ["Ge", 0.8778, 0.375, 0.3009], ["Si", 0.6223, 0.625, 0.3009], ["Ge", 0.8778, 0.875, 0.3009], ["Si", 0.0027, 0.0, 0.2579], ["Ge", 0.2472, 0.25, 0.2579], ["Si", 0.0027, 0.5, 0.2579], ["Ge", 0.2472, 0.75, 0.2579], ["Si", 0.5027, 0.0, 0.2579], ["Ge", 0.7472, 0.25, 0.2579], ["Si", 0.5027, 0.5, 0.2579], ["Ge", 0.7472, 0.75, 0.2579], ["Si", 0.1223, 0.375, 0.2149], ["Ge", 0.3778, 0.125, 0.2149], ["Si", 0.1223, 0.875, 0.2149], ["Ge", 0.3778, 0.625, 0.2149], ["Si", 0.6223, 0.375, 0.2149], ["Ge", 0.8778, 0.125, 0.2149], ["Si", 0.6223, 0.875, 0.2149], ["Ge", 0.8778, 0.625, 0.2149], ["Si", 0.0027, 0.25, 0.1719], ["Ge", 0.2472, 0.0, 0.1719], ["Si", 0.0027, 0.75, 0.1719], ["Ge", 0.2472, 0.5, 0.1719], ["Si", 0.5027, 0.25, 0.1719], ["Ge", 0.7472, 0.0, 0.1719], ["Si", 0.5027, 0.75, 0.1719], ["Ge", 0.7472, 0.5, 0.1719], ["Si", 0.1223, 0.125, 0.1289], ["Ge", 0.3778, 0.375, 0.1289], ["Si", 0.1223, 0.625, 0.1289], ["Ge", 0.3778, 0.875, 0.1289], ["Si", 0.6223, 0.125, 0.1289], ["Ge", 0.8778, 0.375, 0.1289], ["Si", 0.6223, 0.625, 0.1289], ["Ge", 0.8778, 0.875, 0.1289], ["Si", 0.003, 0.9954, 0.0858], ["Ge", 0.2489, 0.2514, 0.0856], ["Si", 0.9993, 0.5024, 0.0864], ["Ge", 0.2473, 0.7514, 0.0842], ["Si", 0.4988, 0.0011, 0.0855], ["Ge", 0.7528, 0.2455, 0.0878], ["Si", 0.4969, 0.5014, 0.0869], ["Ge", 0.7499, 0.7491, 0.0845], ["Si", 0.1167, 0.3759, 0.0448], ["Ge", 0.3784, 0.1287, 0.0409], ["Si", 0.1162, 0.8715, 0.0398], ["Ge", 0.3773, 0.625, 0.0406], ["Si", 0.6207, 0.37, 0.0496], ["Ge", 0.8786, 0.1194, 0.0438], ["Si", 0.6194, 0.8763, 0.0432], ["Ge", 0.885, 0.6269, 0.0397], ["Si", 0.0192, 0.23, 0.0044], ["Ge", 0.2249, 0.0225, 0.0002], ["Si", 0.0151, 0.7366, 0.9926], ["Ge", 0.2171, 0.5196, 0.0006], ["Si", 0.5289, 0.2374, 0.0035], ["Ge", 0.7306, 0.0144, 0.0], ["Si", 0.5321, 0.7253, 0.0016], ["Ge", 0.7303, 0.5033, 0.0063], ["O", 0.3321, 0.7969, 0.8153], ["O", 0.2442, 0.4093, 0.8093], ["O", 0.0621, 0.0746, 0.5512], ["Si", 0.7161, 0.7424, 0.789], ["Si", 0.2004, 0.0649, 0.567], ["O", 0.4151, 0.366, 0.8925], ["O", 0.2336, 0.5576, 0.6794], ["O", 0.6346, 0.6293, 0.4462], ["O", 0.4224, 0.8075, 0.5309], ["Si", 0.2341, 0.0985, 0.7464], ["O", 0.1042, 0.6055, 0.4431], ["O", 0.981, 0.3854, 0.4569], ["O", 0.986, 0.6084, 0.6533], ["O", 0.3873, 0.9366, 0.8779], ["O", 0.2458, 0.7377, 0.7414], ["O", 0.86, 0.9497, 0.5326], ["O", 0.3963, 0.2295, 0.8293], ["Si", 0.2936, 0.017, 0.9046], ["Si", 0.1023, 0.4272, 0.7993], ["O", 0.2345, 0.925, 0.5599], ["Si", 0.0259, 0.0367, 0.877], ["Si", 0.8879, 0.5773, 0.55], ["O", 0.1644, 0.4959, 0.6011], ["O", 0.8047, 0.2233, 0.8449], ["O", 0.9769, 0.9882, 0.8319], ["O", 0.8332, 0.5277, 0.5928], ["Si", 0.7902, 0.8294, 0.5138], ["O", 0.3078, 0.7203, 0.8987], ["O", 0.8927, 0.4509, 0.5238], ["Si", 0.4026, 0.4196, 0.9382], ["Si", 0.9942, 0.6832, 0.7729], ["Si", 0.7185, 0.1486, 0.8778], ["O", 0.3095, 0.9747, 0.7558], ["O", 0.9579, 0.9814, 0.9159], ["O", 0.1788, 0.5277, 0.5168], ["Si", 0.3543, 0.3219, 0.7939], ["Si", 0.7947, 0.2265, 0.7261], ["O", 0.1331, 0.1425, 0.4376], ["O", 0.007, 0.3746, 0.8316], ["O", 0.9433, 0.7992, 0.9564], ["O", 0.3779, 0.75, 0.677], ["O", 0.2133, 0.1127, 0.6144], ["O", 0.5099, 0.0286, 0.5424], ["Si", 0.7751, 0.968, 0.735], ["Si", 0.929, 0.2894, 0.8609], ["Si", 0.5288, 0.5276, 0.7579], ["O", 0.6196, 0.1327, 0.9879], ["Si", 0.5187, 0.906, 0.5162], ["O", 0.3379, 0.3852, 0.5385], ["O", 0.3562, 0.1482, 0.9058], ["O", 0.2675, 0.4399, 0.9558], ["O", 0.5072, 0.7306, 0.875], ["B", 0.7505, 0.8834, 0.8657], ["O", 0.79, 0.7182, 0.6349], ["O", 0.9998, 0.4569, 0.702], ["Si", 0.9647, 0.3356, 0.505], ["Si", 0.6293, 0.9821, 0.6567], ["O", 0.6363, 0.6277, 0.9926], ["O", 0.6036, 0.1093, 0.6347], ["O", 0.7033, 0.2764, 0.6912], ["Si", 0.525, 0.5026, 0.6078], ["O", 0.299, 0.1386, 0.5385], ["O", 0.905, 0.1993, 0.5102], ["O", 0.4123, 0.5783, 0.7331], ["O", 0.7828, 0.5022, 0.671], ["O", 0.3051, 0.2223, 0.7598], ["O", 0.3861, 0.4982, 0.6211], ["O", 0.464, 0.5514, 0.9348], ["O", 0.0667, 0.5681, 0.7924], ["Si", 0.0162, 0.9554, 0.7849], ["Si", 0.8504, 0.5868, 0.6379], ["O", 0.7673, 0.1975, 0.9232], ["O", 0.7086, 0.8149, 0.8322], ["O", 0.7751, 0.9435, 0.9554], ["O", 0.5895, 0.4129, 0.6402], ["O", 0.6103, 0.4682, 0.7225], ["Si", 0.9535, 0.0577, 0.5185], ["O", 0.9942, 0.0017, 0.4743], ["O", 0.5483, 0.4573, 0.5604], ["O", 0.9393, 0.2964, 0.97], ["Si", 0.1539, 0.5868, 0.5623], ["O", 0.8107, 0.8217, 0.464], ["O", 0.8174, 0.6936, 0.5313], ["O", 0.4096, 0.1678, 0.6598], ["O", 0.2354, 0.3276, 0.6528], ["O", 0.1166, 0.6343, 0.9809], ["O", 0.7412, 0.4202, 0.9594], ["O", 0.0994, 0.3153, 0.5238], ["Si", 0.4768, 0.3937, 0.5231], ["O", 0.7224, 0.0067, 0.8671], ["O", 0.751, 0.9727, 0.6847], ["O", 0.4769, 0.7711, 0.9577], ["Si", 0.4419, 0.6855, 0.9183], ["Si", 0.9706, 0.3423, 0.73], ["B", 0.4942, 0.1636, 0.6295], ["Si", 0.3123, 0.6517, 0.7071], ["O", 0.1209, 0.1405, 0.9858], ["O", 0.1101, 0.0612, 0.7705], ["O", 0.276, 0.9701, 0.9518], ["O", 0.4677, 0.4137, 0.7836], ["O", 0.6492, 0.8501, 0.5221], ["O", 0.0038, 0.6661, 0.7229], ["O", 0.8388, 0.3427, 0.7547], ["O", 0.0553, 0.8123, 0.786], ["Si", 0.3313, 0.8342, 0.7668], ["Si", 0.2778, 0.8059, 0.5356], ["O", 0.8901, 0.3815, 0.8976], ["O", 0.8509, 0.683, 0.7844], ["O", 0.5146, 0.9509, 0.6862], ["O", 0.2606, 0.352, 0.4638], ["O", 0.2462, 0.6968, 0.5666], ["Si", 0.4927, 0.8135, 0.7002], ["Si", 0.3795, 0.7994, 0.8622], ["O", 0.5761, 0.6392, 0.6099], ["O", 0.4848, 0.937, 0.468], ["O", 0.7402, 0.1077, 0.7481], ["O", 0.9329, 0.2175, 0.7055], ["O", 0.7047, 0.8528, 0.7541], ["O", 0.0151, 0.1827, 0.8775], ["Si", 0.4439, 0.1564, 0.5462], ["B", 0.001, 0.5773, 0.6943], ["Si", 0.2549, 0.4673, 0.6394], ["O", 0.6062, 0.7329, 0.6847], ["O", 0.0849, 0.3376, 0.7598], ["Si", 0.6706, 0.4154, 0.6817], ["O", 0.1694, 0.0108, 0.8792], ["O", 0.4967, 0.467, 0.4801], ["O", 0.4668, 0.8121, 0.7492], ["O", 0.6132, 0.6324, 0.7812], ["Si", 0.4407, 0.2304, 0.8764], ["O", 0.5074, 0.2521, 0.5146], ["Si", 0.2637, 0.1832, 0.6557], ["Si", 0.8299, 0.3233, 0.9381], ["O", 0.0182, 0.6348, 0.5591], ["O", 0.6332, 0.1107, 0.443], ["Si", 0.6477, 0.7399, 0.6363], ["O", 0.4751, 0.3276, 0.9686], ["B", 0.8734, 0.8907, 0.9301], ["O", 0.465, 0.2108, 0.5917], ["O", 0.6285, 0.8777, 0.6208], ["O", 0.2181, 0.7891, 0.4895], ["Si", 0.2189, 0.3895, 0.5098], ["O", 0.8164, 0.8299, 0.8954], ["O", 0.913, 0.9566, 0.7494], ["O", 0.2089, 0.1204, 0.6969], ["O", 0.5796, 0.1918, 0.8768]]}, "definitions": "The barrier for holes is the channel's valence edge less the insulator's, and that for electrons is the insulator's conduction edge less the channel's. By our own rule, the glass's valence edge passes over one filled level for every 20 anions, which in oxides usually puts it 0.2 to 0.7 eV under the highest, and with nitrogen can put it further. Its conduction edge passes over up to as many empty levels that are spread over fewer than ten atoms.", "run_times": ["r²SCAN and HSE06 on the channel's crystal in our DFT code (8 atoms): 40 s on 16 vCPUs (AMD EPYC).", "melt, quench and vibrations of the glass with PET-MAD, 6 runs (118 atoms): 2,269 to 2,342 s each on 4 vCPUs (AMD EPYC).", "r²SCAN relaxation of the glass in our DFT code, 6 runs (118 atoms): 123 to 298 s each on 16 vCPUs (AMD EPYC).", "levels of the glass in our DFT code, once with HSE06 and twice with dielectric-dependent PBE0, 6 runs (118 atoms): 240 to 403 s each on 16 vCPUs (AMD EPYC, Intel Xeon).", "melt and quench of the insulator on the channel with PET-MAD, 10 runs (234 atoms): 546 to 1,451 s each on 16 vCPUs (AMD EPYC, Intel Xeon).", "r²SCAN relaxation of the stack in our DFT code, 10 runs (234 atoms): 187 to 462 s each on 16 vCPUs (AMD EPYC, Intel Xeon)."]}